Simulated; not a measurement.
{"formula": "Sr2FeMoO6", "space_group": "I4/m", "property": "a calculation that gave no result", "of": {"calculation": "the dielectric response"}, "method": {"name": "the dielectric response, for the crystal as relaxed in r²SCAN+U (U = 2.5 eV on Fe and 2.7 eV on Mo)", "program": "dft"}, "notes": ["Perturbation theory here doesn't take r²SCAN+U with spin. So this calculation moves atoms for the vibrations and the Born charges, and takes the electronic permittivity from HSE06, or failing that from PBEsol. It also repeats the whole in PBEsol, for comparison.", "The remaining notes are on the crystal's structure and ground state.", "The gap in r²SCAN+U may be too narrow, but a U on Mo or W can also open a gap in a crystal that is really a metal.", "r²SCAN+U can choose the wrong magnetic order, or give one to a crystal that really has none."], "caution": "The crystal's structure or ground state is in some doubt; see the notes after the results.", "structure": {"cell": {"a": 5.608, "c": 7.861}, "sites": [["Sr", "4d", 0, 0.5, 0.25], ["Fe", "2a", 0, 0, 0], ["Mo", "2b", 0, 0, 0.5], ["O", "4e", 0, 0, 0.2583], ["O", "8h", 0.2147, 0.2866, 0]], "relaxed_in": "r²SCAN+U (U = 2.5 eV on Fe and 2.7 eV on Mo)", "starting_structure": "a calculated one from the Materials Project"}, "ground_state": {"method": "r²SCAN+U", "program": "dft", "energy_above_hull_meV_per_atom": 10, "magnetic_order": "antiferromagnetic", "kind_of_order_is_decided_in_this_method": false}, "notes_on_the_results": {"notes": ["The electrons did not reach self-consistency.", "The remaining notes are on the crystal's structure and ground state.", "The crystal lies 10 meV per atom above another structure of this formula, one from our own calculations in space group P2_1/c.", "The magnetic order is undecided, since the lowest states are too close to rank with confidence."]}, "run_times": {"this_calculation": ["r²SCAN+U finite-difference Γ-point phonons with their ground state, with its SCF unconverged (40 atoms, 100 k-points, spin-polarised): 55 min on 16 vCPUs (AMD EPYC).", "r²SCAN+U single point with Berry-phase polarisation, 7 runs (40 atoms, 147 k-points, spin-polarised): 3.8 to 7.9 min each on 32 vCPUs (AMD EPYC), summing to 40 min.", "r²SCAN+U single point with Berry-phase polarisation, with its SCF unconverged, 6 runs (40 atoms, 147 k-points, spin-polarised): 17 to 33 min each on 32 vCPUs (AMD EPYC), summing to 2.4 h.", "Together these used 113 vCPU-hours."]}}